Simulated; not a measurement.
{"formula": "Fe2As3Se", "space_group": "Pm", "property": "magnetic ground state among collinear orders", "method": {"name": "r²SCAN", "program": "dft", "known_error": "On metals of V to Ni other than oxides and halides in our tests, it told rightly whether a magnet has a net moment or is an antiferromagnet in 82 of 96, made strong magnets' net moments 14% too large on average, and gave moments to 13 of 22 that have no magnetic order. Its competing phases and elements may have used any of our builds. Put on one zero, their energies agreed within 0.13 meV per atom in nine of ten, but about one magnetic run in fifty ended in another state."}, "notes": ["The moments are spins alone, and a site's is that within a sphere whose radius is about 0.4 of its atom's shortest bond.", "A label such as Fe1 counts that element's sites, in the structure's order.", "The polarisation is averaged over about 0.1 eV.", "Moments that are too large can reverse the polarisation's sign, as they do in iron.", "In our tests r²SCAN made most magnetic metals' net moments too large, a few by over half. A weak moment can be several times too large, and even a large one may not be real."], "caution": "Some of these results are doubtful; see the notes after them.", "values": {"magnetic_order": "ferrimagnetic", "kind_of_order_is_decided_in_this_method": true, "net_moment_μB_per_formula_unit": 0.13, "magnetisation_T": 0.017, "site_moments_μB": {"Fe1": 1.14, "Fe2": -1.08}, "spin_polarisation_at_fermi_level_percent": 19, "list_of_orders": [{"order": "the ground state's order (spins opposed in none of the Fe1–Fe1 pairs at 3.06 Å, all of the Fe1–Fe2 pairs at 4.17 Å, all at 4.22 Å and none of the Fe1–Fe1 pairs at 5.13 Å)", "energy_meV_per_magnetic_atom": -24}, {"order": "spins opposed in none of the Fe1–Fe1 pairs at 3.06 Å, none of the Fe1–Fe2 pairs at 4.17 Å, 2/3 at 4.22 Å and all of the Fe1–Fe1 pairs at 5.13 Å", "energy_meV_per_magnetic_atom": -15.7}, {"order": "spins opposed in none of the Fe1–Fe1 pairs at 3.06 Å, all of the Fe1–Fe2 pairs at 4.17 Å, 1/3 at 4.22 Å and none of the Fe1–Fe1 pairs at 5.13 Å (0.9 μB on Fe)", "energy_meV_per_magnetic_atom": -12.4}, {"order": "parallel spins (0.6 μB on Fe)", "energy_meV_per_magnetic_atom": 0}, {"order": "spins opposed in all of the Fe1–Fe1 pairs at 3.06 Å, half of the Fe1–Fe2 pairs at 4.17 Å, half at 4.22 Å and none of the Fe1–Fe1 pairs at 5.13 Å", "energy_meV_per_magnetic_atom": 45}]}, "structure": {"cell": {"a": 5.117, "b": 3.106, "c": 5.933, "beta": 90.48}, "sites": [["Fe", "1a", 0, 0, 0], ["Fe", "1b", 0.4962, 0.5, 0.4976], ["As", "1a", 0.1813, 0, 0.6332], ["As", "1a", 0.8138, 0, 0.3638], ["As", "1b", 0.6925, 0.5, 0.8539], ["Se", "1b", 0.3145, 0.5, 0.1308]], "relaxed_in": "r²SCAN", "starting_structure": "a calculated one from the Open Quantum Materials Database"}, "ground_state": {"method": "r²SCAN", "program": "dft", "energy_above_hull_meV_per_atom": 31}, "notes_on_the_results": {"notes": ["By their coarse meshes of k-points, the list's energies can be several meV off.", "Spins are parallel out to 3.11 Å, and opposed in all of the Fe1–Fe2 pairs at 4.18 Å and in all at 4.23 Å.", "This is the lowest state found from 19 collinear starts. The list's distances and energies, per Fe, are from rougher runs with fewer k-points, on the structure relaxed from parallel spins. With the two compared states relaxed and with the full k-points, this state lies 27 meV per Fe below parallel spins. The list leaves out further states, from −12.0 up."]}}